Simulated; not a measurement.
{"material": "monolayer BiOI on Sc(0001)", "family": "contacts to monolayer semiconductors", "design": {"channel": "BiOI", "contact": "Sc", "face": null}, "system": "monolayer BiOI on Sc(0001)", "channel": "BiOI", "contact": "Sc", "contact_structure": "hcp", "contact_face": "(0001)", "method": "One unstrained sheet on a slab of the contact, relaxed in r²SCAN+rVV10 by our DFT code, with 0.1 eV of Gaussian smearing, from a structure that the learned potential PET-MAD had chosen and relaxed. The Fermi level and the electrostatic potential are from r²SCAN+rVV10 single points in our DFT code. The work of separation is from r²SCAN+rVV10 single points on the whole and its two parts, in our DFT code. The free sheet's HSE06 band edges, from our DFT code, with spin–orbit shifts from HSE06 runs with and without the coupling in our DFT code, are placed by the electrostatic potential at the sheet's innermost atoms. The values are the cells' weighted mean. The check against measurements used spin–orbit shifts from r²SCAN+rVV10 in VASP, and wasn't repeated with the shifts that are used here.", "check_against_measurements": {"summary": "Against published spectra of 18 monolayers on clean conductors (such as those of Bruix et al.), hole barriers were 0.20 eV off (root mean square, and 0.64 at worst), and the change from one channel to another 0.13 eV off, while three monolayer transistors' electron barriers (Xing et al. and Liu et al.) were 0.16 to 0.63 eV under the calculated ones. The change from one contact to another is much less sure: in those spectra it was 0.23 eV off, no better than predicting no change (0.20), and in devices, mostly of thicker flakes that were calculated as one sheet, it was 0.34 eV off against 0.42, a gain that rests on one laboratory's series, with only 5 of 14 large calculated changes measured at half their size or more. One more measured contact gave no result, as its relaxation didn't settle. A later comparison, with one spectrum each of MoSSe, WSSe, PtTe₂, phosphorene, arsenene and PbI₂ (such as that of Sakano et al.), was worse: their hole barriers were 0.38 eV off (0.73 for phosphorene), and a change of channel 0.41 eV, against 0.73 for predicting none. Beyond those, only the dichalcogenides of Mo and W, PtSe₂, InSe and GaSe were compared. The other properties, the metallic compounds and most of the other contacts weren't.", "properties": {"electron barrier": {"bar": "missed, with an error of 0.23 eV in a change of contact in spectra, against 0.20 for predicting no change, though it met the bar in devices and, over all the spectra, for a change of channel", "least_change_taken_as_resolved": "0.45 eV"}, "hole barrier": {"bar": "missed, with an error of 0.23 eV in a change of contact in spectra, against 0.20 for predicting no change, though it met the bar in devices and, over all the spectra, for a change of channel", "least_change_taken_as_resolved": "0.45 eV"}}, "failed": {"a barrier's change between two contacts, against spectra": "an error in a change of 0.23 eV, against a bar of 0.40 and 0.20 for predicting no change, though it beat that against devices"}}, "limits": "This is an ideal, clean and static contact to an undoped sheet, unlike a metal that is evaporated straight onto one. The free sheet's edges are moved rigidly, which leaves out the contact's screening of the gap and the mixing of their states. Barriers read from transistors can be far lower. Only pure Fe, Co and Ni have spin, and no charge density wave is looked for, though a contact's free top layer can relax into one. The sheet can shift one thin slab's work function by up to about 0.3 eV.", "caution": "Some of these results are doubtful; see the notes after them.", "definitions": "The electron barrier is the sheet's conduction edge less the Fermi level, and the hole barrier the Fermi level less its valence edge. The spacing is between the two facing planes of atoms. The work of separation parts the two without letting either relax.", "free_sheet": {"structure": "matlockite type", "lattice_A": [3.984, 3.984], "ionisation_energy_eV": 6.767, "electron_affinity_eV": 4.824}, "values": {"electron_barrier_eV": -0.842, "hole_barrier_eV": 2.785, "work_function_of_slab_underside_eV": 3.665, "vacuum_level_change_on_adding_sheet_eV": 0.422, "rigid_work_of_separation_J_per_m2": 1.376, "spacing_between_outer_planes_A": 2.451}, "cells": [{"contact_thickness": "4 planes", "contact_strains": [0.0185, -0.0199], "area_A2": 47.63, "weight": 0.5, "values": {"electron_barrier_eV": -0.842, "hole_barrier_eV": 2.785, "work_function_of_slab_underside_eV": 3.675, "vacuum_level_change_on_adding_sheet_eV": 0.412, "rigid_work_of_separation_J_per_m2": 1.367, "spacing_between_outer_planes_A": 2.454}, "largest_force_eV_per_A": 0.023, "structure_from_learned_potential": {"cell_A": [[3.984, 3.984, 0.0], [-7.969, 3.984, 0.0], [0.0, 0.0, 30.708]], "symbols": ["Bi", "I", "Bi", "O", "O", "I", "Bi", "I", "Bi", "O", "O", "I", "Bi", "I", "Bi", "O", "O", "I", "Sc", "Sc", "Sc", "Sc", "Sc", "Sc", "Sc", "Sc", "Sc", "Sc", "Sc", "Sc", "Sc", "Sc", "Sc", "Sc", "Sc", "Sc", "Sc", "Sc"], "positions_A": [[-4.196, 10.194, 21.838], [-2.197, 12.179, 23.708], [-2.209, 12.179, 19.422], [-4.185, 12.184, 20.572], [-2.201, 10.197, 20.569], [-4.234, 10.139, 17.149], [-0.196, 6.226, 21.834], [1.79, 8.199, 23.706], [1.8, 8.217, 19.417], [-0.196, 8.216, 20.561], [1.788, 6.209, 20.554], [-0.18, 6.252, 17.235], [-0.197, 10.209, 21.834], [1.791, 12.182, 23.706], [1.797, 12.201, 19.418], [-0.205, 12.186, 20.557], [1.801, 10.202, 20.559], [-0.164, 10.209, 17.24], [0.825, 3.21, 14.554], [0.015, 0.054, 14.637], [-1.571, 5.63, 14.593], [-2.339, 2.405, 14.636], [-4.728, 4.802, 14.598], [-0.531, 1.859, 12.131], [2.656, 2.656, 12.131], [-2.922, 4.25, 12.131], [0.266, 5.047, 12.131], [-6.11, 3.453, 12.131], [0.797, 3.188, 9.518], [0.0, 0.0, 9.518], [-1.594, 5.578, 9.518], [-2.391, 2.391, 9.518], [-4.781, 4.781, 9.518], [-0.531, 1.859, 7.0], [2.656, 2.656, 7.0], [-2.922, 4.25, 7.0], [0.266, 5.047, 7.0], [-6.11, 3.453, 7.0]]}, "structure_after_dft": {"cell_A": [[3.984, 3.984, 0.0], [-7.969, 3.984, 0.0], [0.0, 0.0, 30.708]], "symbols": ["Bi", "I", "Bi", "O", "O", "I", "Bi", "I", "Bi", "O", "O", "I", "Bi", "I", "Bi", "O", "O", "I", "Sc", "Sc", "Sc", "Sc", "Sc", "Sc", "Sc", "Sc", "Sc", "Sc", "Sc", "Sc", "Sc", "Sc", "Sc", "Sc", "Sc", "Sc", "Sc", "Sc"], "positions_A": [[-4.189, 10.196, 21.787], [-2.182, 12.202, 23.612], [-2.209, 12.172, 19.356], [-4.165, 12.196, 20.515], [-2.188, 10.219, 20.515], [-4.256, 10.121, 17.078], [-0.175, 6.243, 21.779], [1.813, 8.224, 23.618], [1.827, 8.235, 19.352], [-0.19, 8.249, 20.49], [1.795, 6.236, 20.482], [-0.16, 6.291, 17.155], [-0.172, 10.221, 21.781], [1.809, 12.212, 23.618], [1.818, 12.224, 19.356], [-0.178, 12.192, 20.486], [1.835, 10.21, 20.49], [-0.13, 10.234, 17.156], [0.854, 3.238, 14.629], [0.023, 0.084, 14.713], [-1.587, 5.627, 14.66], [-2.314, 2.417, 14.714], [-4.73, 4.788, 14.662], [-0.531, 1.859, 12.203], [2.656, 2.656, 12.203], [-2.922, 4.25, 12.203], [0.266, 5.047, 12.203], [-6.11, 3.453, 12.203], [0.797, 3.188, 9.585], [0.0, 0.0, 9.585], [-1.594, 5.578, 9.585], [-2.391, 2.391, 9.585], [-4.781, 4.781, 9.585], [-0.531, 1.859, 7.05], [2.656, 2.656, 7.05], [-2.922, 4.25, 7.05], [0.266, 5.047, 7.05], [-6.11, 3.453, 7.05]]}}, {"contact_thickness": "5 planes", "contact_strains": [0.0185, -0.0199], "area_A2": 47.63, "weight": 0.5, "values": {"electron_barrier_eV": -0.842, "hole_barrier_eV": 2.785, "work_function_of_slab_underside_eV": 3.655, "vacuum_level_change_on_adding_sheet_eV": 0.433, "rigid_work_of_separation_J_per_m2": 1.384, "spacing_between_outer_planes_A": 2.449}, "largest_force_eV_per_A": 0.026, "structure_from_learned_potential": {"cell_A": [[3.984, 3.984, 0.0], [-7.969, 3.984, 0.0], [0.0, 0.0, 33.357]], "symbols": ["Bi", "I", "Bi", "O", "O", "I", "Bi", "I", "Bi", "O", "O", "I", "Bi", "I", "Bi", "O", "O", "I", "Sc", "Sc", "Sc", "Sc", "Sc", "Sc", "Sc", "Sc", "Sc", "Sc", "Sc", "Sc", "Sc", "Sc", "Sc", "Sc", "Sc", "Sc", "Sc", "Sc", "Sc", "Sc", "Sc", "Sc", "Sc"], "positions_A": [[-4.194, 10.198, 24.488], [-2.194, 12.182, 26.358], [-2.206, 12.183, 22.071], [-4.183, 12.188, 23.222], [-2.198, 10.201, 23.218], [-4.233, 10.142, 19.8], [-0.193, 6.23, 24.484], [1.793, 8.202, 26.356], [1.803, 8.221, 22.067], [-0.194, 8.219, 23.21], [1.79, 6.213, 23.204], [-0.177, 6.257, 19.884], [-0.194, 10.213, 24.484], [1.794, 12.186, 26.356], [1.8, 12.204, 22.068], [-0.202, 12.19, 23.206], [1.804, 10.205, 23.208], [-0.16, 10.212, 19.889], [0.824, 3.211, 17.204], [0.014, 0.054, 17.288], [-1.572, 5.631, 17.243], [-2.34, 2.406, 17.287], [-4.73, 4.801, 17.249], [-0.531, 1.859, 14.779], [2.656, 2.656, 14.779], [-2.922, 4.25, 14.779], [0.266, 5.047, 14.779], [-6.11, 3.453, 14.779], [0.797, 3.188, 12.143], [0.0, 0.0, 12.143], [-1.594, 5.578, 12.143], [-2.391, 2.391, 12.143], [-4.781, 4.781, 12.143], [-0.531, 1.859, 9.526], [2.656, 2.656, 9.526], [-2.922, 4.25, 9.526], [0.266, 5.047, 9.526], [-6.11, 3.453, 9.526], [0.797, 3.188, 7.0], [0.0, 0.0, 7.0], [-1.594, 5.578, 7.0], [-2.391, 2.391, 7.0], [-4.781, 4.781, 7.0]]}, "structure_after_dft": {"cell_A": [[3.984, 3.984, 0.0], [-7.969, 3.984, 0.0], [0.0, 0.0, 33.357]], "symbols": ["Bi", "I", "Bi", "O", "O", "I", "Bi", "I", "Bi", "O", "O", "I", "Bi", "I", "Bi", "O", "O", "I", "Sc", "Sc", "Sc", "Sc", "Sc", "Sc", "Sc", "Sc", "Sc", "Sc", "Sc", "Sc", "Sc", "Sc", "Sc", "Sc", "Sc", "Sc", "Sc", "Sc", "Sc", "Sc", "Sc", "Sc", "Sc"], "positions_A": [[-4.189, 10.196, 24.41], [-2.182, 12.203, 26.235], [-2.21, 12.174, 21.978], [-4.164, 12.197, 23.138], [-2.188, 10.22, 23.138], [-4.26, 10.119, 19.702], [-0.174, 6.245, 24.402], [1.814, 8.225, 26.241], [1.828, 8.236, 21.975], [-0.19, 8.25, 23.112], [1.795, 6.237, 23.104], [-0.162, 6.294, 19.774], [-0.171, 10.223, 24.404], [1.809, 12.213, 26.241], [1.818, 12.226, 21.978], [-0.177, 12.193, 23.108], [1.835, 10.211, 23.113], [-0.13, 10.233, 19.776], [0.851, 3.238, 17.254], [0.018, 0.082, 17.337], [-1.596, 5.623, 17.288], [-2.318, 2.415, 17.339], [-4.736, 4.781, 17.29], [-0.531, 1.859, 14.834], [2.656, 2.656, 14.834], [-2.922, 4.25, 14.834], [0.266, 5.047, 14.834], [-6.11, 3.453, 14.834], [0.797, 3.188, 12.232], [0.0, 0.0, 12.232], [-1.594, 5.578, 12.232], [-2.391, 2.391, 12.232], [-4.781, 4.781, 12.232], [-0.531, 1.859, 9.61], [2.656, 2.656, 9.61], [-2.922, 4.25, 9.61], [0.266, 5.047, 9.61], [-6.11, 3.453, 9.61], [0.797, 3.188, 7.086], [0.0, 0.0, 7.086], [-1.594, 5.578, 7.086], [-2.391, 2.391, 7.086], [-4.781, 4.781, 7.086]]}}], "notes_on_the_results": {"notes": ["in the slab's own method the sheet's conduction edge lies at −0.69 eV from the Fermi level, so with 0.1 eV of smearing electrons enter that band and hold the Fermi level there; the electron barrier uses HSE06's edge with its spin–orbit shift, which lies at −0.16 eV from that one", "a negative electron barrier means that there is none, and its size is overstated, by up to 0.16 eV, since in the slab's own method, which has no spin–orbit coupling, that band begins to fill so much later", "the sheet is chemically bound, by over 1 J/m², so mixed states may lie in its gap, and the barriers only say where the free sheet's edges would lie"]}, "run_times": ["starting structure from the learned potential PET-MAD, 2 runs (38 to 43 atoms): 29 to 47 s each on 16 vCPUs (AMD EPYC).", "r²SCAN+rVV10 relaxation in our DFT code, 2 runs (38 to 43 atoms): 125 to 193 s each on 16 vCPUs (AMD EPYC, Intel Xeon).", "r²SCAN+rVV10 single point in our DFT code, 2 runs (38 to 43 atoms): 101 to 334 s each on 16 vCPUs (AMD EPYC).", "r²SCAN+rVV10 single points on the whole and its two parts in our DFT code, 2 runs (38 to 43 atoms): 311 to 368 s each on 16 vCPUs (Intel Xeon).", "HSE06 run on the free sheet of BiOI for its spin–orbit shifts, without the coupling, started from r²SCAN, in our DFT code (6 atoms): 30 s on 16 vCPUs (Intel Xeon).", "HSE06 run on the free sheet of BiOI for its spin–orbit shifts, with the coupling, started from r²SCAN, in our DFT code (6 atoms): 369 s on 16 vCPUs (Intel Xeon)."]}